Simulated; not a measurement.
{"formula": "PbBiFeTiO6", "space_group": "Imm2", "property": "Bader charges", "method": {"name": "r²SCAN+U (U = 2.5 eV on Fe and 1.4 eV on Ti), with Bader's analysis of the density", "program": "our DFT code", "known_error": "In our tests on over 100 crystals, our DFT code's and VASP's mean charges of an element differed by 0.01 e in the median, and by about 0.3 e at most, in perchlorates, where our DFT code's match a calculation with all the electrons."}, "notes": ["Sites are numbered by element in the order of the structure's list, and are given only where an element's atoms differ by 0.05 e or more.", "A Bader charge is not an oxidation state: in a salt it's usually smaller, and in an alloy it also counts how the atoms share the space.", "Our own script averages the atoms' charges, and gives any maximum of the density on a bond between two like atoms of a non-metal or metalloid to those atoms.", "The values leave out spin–orbit coupling.", "The remaining notes are on the crystal's structure and ground state.", "In our tests on oxides, the gap in r²SCAN with a U missed measured ones by 0.5 eV on average, and was about as often too wide as too narrow.", "With spin–orbit coupling a gap in r²SCAN+U is usually too narrow, so it needn't be nearer the real one than the gap without.", "r²SCAN+U can choose the wrong magnetic order, or give one to a crystal that really has none."], "structure": {"cell": {"a": 5.389, "b": 5.4, "c": 9.185}, "sites": [["Pb", "2a", 0, 0, 0], ["Bi", "2a", 0, 0, 0.4675], ["Fe", "2b", 0, 0.5, 0.2565], ["Ti", "2b", 0, 0.5, 0.774], ["O", "2b", 0, 0.5, 0.0576], ["O", "2b", 0, 0.5, 0.5841], ["O", "8e", 0.2444, 0.2447, 0.327]], "relaxed_in": "r²SCAN+U (U = 2.5 eV on Fe and 1.4 eV on Ti)", "starting_structure": "a calculated one from the Materials Project"}, "values": {"mean_charges_e": {"Pb": 1.43, "Bi": 1.95, "Fe": 1.87, "Ti": 2.32, "O": -1.26}, "charges_of_unlike_sites_e": {"O1": -1.26, "O2": -1.18, "O3": -1.28}, "mean_basin_volumes_Å3": {"Pb": 20.0, "Bi": 19.0, "Fe": 8.5, "Ti": 7.2, "O": 13.1}}, "ground_state": {"method": "r²SCAN+U", "program": "our DFT code", "energy_above_hull_meV_per_atom": 19, "magnetic_order": "antiferromagnetic"}, "run_times": {"this_property": ["Our DFT code, r²SCAN+U single point with Bader charges (20 atoms, 150 k-points, spin-polarised): 36 s on 16 vCPUs (Intel Xeon)."]}}